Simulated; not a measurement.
{"formula": "CaH2P2O7", "space_group": "C2/c", "property": "point defect", "of": {"defect": "Li on Ca's site"}, "method": {"name": "HSE06 supercell at one k-point, with the atoms held where r²SCAN left them after a search in PBEsol, and corrected for its size", "program": "VASP 6.6.1, with our DFT code for the band gap and the permittivities, and pydefect 0.10.1 for the correction", "known_error": "Only two deep acceptors' levels were checked, which were 0.06 and 0.13 eV deeper than measured; it binds localised holes less deeply than our study in r²SCAN, by up to 2 eV in the widest gaps."}, "notes": ["Charges from +3 to −1 were calculated, in a supercell of 96 atoms whose images lie 10.9 Å apart. There, at one mean-value k-point, away from Γ, VASP relaxed 15 defect structures with PBEsol, and then, with r²SCAN, the best at each charge that the defect held. A relaxation stops, often at its first step in the second functional, once it is predicted to gain under 4 meV more in the first or 8 meV in the second, and that gain is counted. One that runs out of steps may have up to 50 meV left. The size correction (after Kumagai and Oba) uses a static permittivity of 5.0 to 7.0 by axis.", "Only the nearest neighbours are listed, so longer bonds may be left out.", "The remaining notes are on the crystal's structure and ground state.", "The gap in r²SCAN is typically 20 to 30% too narrow, by our tests."], "caution": "Some of these results are doubtful; see the notes after them.", "structure": {"cell": {"a": 7.355, "b": 8.094, "c": 9.81, "beta": 100.97}, "sites": [["Ca", "4a", 0, 0, 0], ["H", "8f", 0.2138, 0.293, 0.1509], ["P", "8f", 0.1643, 0.3849, 0.6907], ["O", "4e", 0, 0.5252, 0.25], ["O", "8f", 0.0918, 0.24, 0.6049], ["O", "8f", 0.1949, 0.1728, 0.174], ["O", "8f", 0.2433, 0.0206, 0.8755]], "relaxed_in": "r²SCAN", "starting_structure": "a calculated one from the Materials Project"}, "values": {"host_band_gap_eV": 7.7, "stable_charges": [0, -1], "further_charges_may_be_stable": true, "transition_levels": [{"charges": "0/-1", "above_valence_band_eV": 1.37, "below_conduction_band_eV": 6.33}]}, "ground_state": {"method": "r²SCAN", "program": "our DFT code", "energy_above_hull_meV_per_atom": 0, "magnetic_order": "none"}, "notes_on_the_results": {"notes": ["VASP then ran HSE06 on two of the defect's structures and on the perfect cell, with the atoms held. Those are the states that were stable in r²SCAN or might become so, and the hybrid hasn't tested any other charge. The valence-band top is the perfect cell's highest level, moved by r²SCAN's step from its k-point to the true top, and the gap of 7.7 eV is HSE06's by our DFT code.", "As the Fermi level rises through the gap, the defect's charge goes from 0 to −1. (0/−1) lies 1.37 eV above the valence-band top and 6.33 eV below the conduction-band bottom. No positive state was found to be stable in the gap (but no starting structure put a second hole into the first one's distortion).", "Counting from the valence-band top, the study from r²SCAN's energies, in the same gap, has (0/−1) at 2.54 eV. That study's energy at a charge of 0 isn't plain r²SCAN's, whose self-interaction tends to spread a carrier. The trapped hole's energy is taken from its orbital, as calculated in the same structure without that carrier.", "At a charge of −1, it has 6 O at 2.13 to 2.44 Å, where Ca had 6 O at 2.24 to 2.45 Å. At a charge of 0, with one unpaired electron and 74% of the atoms' spin on one O, it has 4 O at 1.89 to 2.63 Å, where Ca had 6 O at 2.24 to 2.45 Å (of which 2 O are now 2.62 to 2.72 Å away), and lies 0.5 Å off the site.", "With self-interaction taken out, the study in r²SCAN traps a hole 2.54 eV from the valence-band top, at a charge of 0. Methods can differ by half an eV or more on such a carrier, even on one structure.", "HSE06 often makes so wide a gap too narrow, by a few tenths of an eV or, in the widest, by over 2 eV, so levels may lie further from one edge or both than is given, and one just inside the true gap may be missed."]}, "run_times": {"this_property": ["Our DFT code, r²SCAN single point (24 atoms, 30 k-points): 14 s on 4 vCPUs (AMD EPYC).", "Our DFT code, HSE06 single point with band energies (24 atoms, 18 k-points, bands at 1 k-point): 42 s on 16 vCPUs (AMD EPYC).", "Our DFT code, r²SCAN single point with band energies (24 atoms, 75 k-points, bands at 4 k-points): 4 s on 16 vCPUs (AMD EPYC).", "Our DFT code, r²SCAN DFPT Γ-point phonons, permittivity and Born charges with their ground state (24 atoms, 30 k-points, further k-points of its own for the field's response): 35 s on 16 vCPUs (AMD EPYC).", "pydefect, finite-size charge corrections, 22 runs: 1 to 4 s each on 4 vCPUs, summing to 58 s.", "Its runs, timed or not, include those on the perfect crystal, and the semilocal search for the defect's structures."]}}